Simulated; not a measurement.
{"formula": "Mn3NiAl4", "space_group": "Pmmm", "property": "electric field gradients and quadrupole couplings", "method": {"name": "r²SCAN", "program": "our DFT code", "known_error": "In our tests on 74 crystals, none a known magnet or with a U, 83 quadrupole couplings lay typically 10% from the measured ones, but small ones can be far off, and in four salts with nearly degenerate d orbitals Fe's Mössbauer splittings were mostly 1.6 to 3 times too large."}, "notes": ["The gradients are for atoms at rest. Vzz is the tensor's principal value of largest size. A coupling is the size of eQVzz/h, for the isotope's tabulated quadrupole moment Q (Stone, IAEA, INDC(NDS)-0833, 2021). A site's number counts its element's sites in the structure's order.", "The gradient at Ni is less sure than the known error says. In our repeats of gradients over 0.3 × 10²¹ V/m² that passed our other checks, our DFT code's and VASP's sizes differed by over a quarter at 17 of 48 sites of Ni and 12 of 44 of Ir, against 4% of all others.", "The gradients are those of the magnetic state, whose order, uneven filling of the orbitals or slight distortion can give a site a gradient or an asymmetry that the structure's symmetry forbids. Where it makes a site's atoms differ, the largest is given. An NQR line leaves out the hyperfine field of that order, which would split it.", "The remaining notes are on the crystal's structure and ground state.", "r²SCAN can give a metal moments that are too large, or that the real one lacks, and can choose the wrong order.", "r²SCAN's large moments on Mn made several metals' volumes over 5% too large in our tests."], "caution": "Some of these results are doubtful; see the notes after them.", "structure": {"cell": {"a": 3.333, "b": 3.968, "c": 7.968}, "sites": [["Mn", "1a", 0, 0, 0], ["Mn", "2r", 0, 0.5, 0.2504], ["Ni", "1c", 0, 0, 0.5], ["Al", "1f", 0.5, 0.5, 0], ["Al", "1h", 0.5, 0.5, 0.5], ["Al", "2s", 0.5, 0, 0.2572]], "relaxed_in": "r²SCAN", "starting_structure": "a calculated one from the Alexandria database"}, "values": {"sites": {"Mn1": {"Vzz_1e21_V_per_m2": 6.32, "asymmetry": 0.17, "isotope": "55Mn", "quadrupole_coupling_size_MHz": 50.4, "highest_NQR_line_MHz": 15.0}, "Mn2": {"Vzz_1e21_V_per_m2": 2.23, "asymmetry": 0.2, "isotope": "55Mn", "quadrupole_coupling_size_MHz": 17.8, "highest_NQR_line_MHz": 5.3}, "Ni": {"Vzz_1e21_V_per_m2": 4.64, "asymmetry": 0.16, "isotope": "61Ni", "quadrupole_coupling_size_MHz": 18.2, "highest_NQR_line_MHz": 9.12}, "Al1": {"Vzz_1e21_V_per_m2": -0.95, "asymmetry": 0.26, "Vzz_axis": "along a", "isotope": "27Al", "quadrupole_coupling_size_MHz": 3.38, "highest_NQR_line_MHz": 1.0}, "Al2": {"Vzz_1e21_V_per_m2": -1.02, "asymmetry": 0.31, "Vzz_axis": "along c", "isotope": "27Al", "quadrupole_coupling_size_MHz": 3.61, "highest_NQR_line_MHz": 1.06}, "Al3": {"Vzz_1e21_V_per_m2": 0.59, "asymmetry": 0.24, "Vzz_axis": "along c", "isotope": "27Al", "quadrupole_coupling_size_MHz": 2.07, "highest_NQR_line_MHz": 0.615}}}, "ground_state": {"method": "r²SCAN", "program": "our DFT code", "energy_above_hull_meV_per_atom": 43, "magnetic_order": "antiferromagnetic"}, "notes_on_the_results": {"notes": ["By Löwdin's projections, Al1's p orbital along the axis of Vzz holds 0.91 electrons, and the two across it 0.82 each on average; Al2's p orbital along the axis of Vzz holds 0.86 electrons, and the two across it 0.83 each on average; Al3's p orbital along the axis of Vzz holds 0.81 electrons, and the two across it 0.86 each on average. These counts move charge from anions to cations, so they compare only between sites with like neighbours, and to about 0.03 electron. In our tests an imbalance of under 0.2 electron followed the gradient poorly.", "At Mn1, Mn2 and Ni, a coarser mesh of k-points may change the gradient by up to a quarter, or by 0.04 × 10²¹ V/m² where it is small.", "The remaining notes are on the crystal's structure and ground state.", "Another structure of this formula, one built by analogy with a form of Fe₃NiAl₄, in space group P4/mmm, lies 38 meV per atom below the crystal."]}, "run_times": {"this_property": ["Our DFT code, r²SCAN single point with electric field gradients, 2 runs (16 atoms, spin-polarised): 29 s (420 k-points) and 52 s (896 k-points) on 16 vCPUs (Intel Xeon).", "Our DFT code, r²SCAN single point (16 atoms, 450 k-points, spin-polarised): 30 s on 16 vCPUs (Intel Xeon).", "Together these used 30 vCPU-minutes."]}}